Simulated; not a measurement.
{"formula": "SrCaIr2Si2", "space_group": "P4mm", "property": "electric field gradients and quadrupole couplings", "method": {"name": "r²SCAN", "program": "dft", "known_error": "These runs use's own PAW data, which differ from the ground state's."}, "notes": ["The gradients are for atoms at rest. Vzz is the tensor's principal value of largest size. A coupling is the size of eQVzz/h, for the isotope's tabulated quadrupole moment Q (Stone, IAEA, INDC(NDS)-0833, 2021). A site's number counts its element's sites in the structure's order.", "Spin–orbit coupling is left out, which can move the gradients at and beside Ir. In our tests it moved some heavy elements' by next to nothing, and Bi's in Bi₂Se₃ by over half."], "caution": "Some of these results are doubtful; see the notes after them.", "values": {"sites": {"Sr": {"Vzz_1e21_V_per_m2": -4.73, "asymmetry": 0.0, "isotope": "87Sr", "quadrupole_coupling_size_MHz": 34.9, "highest_NQR_line_MHz": 5.81}, "Ca": {"Vzz_1e21_V_per_m2": -1.08, "asymmetry": 0.0, "isotope": "43Ca", "quadrupole_coupling_size_MHz": 1.06, "highest_NQR_line_MHz": 0.227}, "Ir": {"Vzz_1e21_V_per_m2": 6.5, "asymmetry": 0.36, "Vzz_axis": "along c", "isotope": "191Ir", "quadrupole_coupling_size_MHz": 128, "highest_NQR_line_MHz": 65.5}, "Si1": {"Vzz_1e21_V_per_m2": 0.27, "asymmetry": 0.0}, "Si2": {"Vzz_1e21_V_per_m2": 0.58, "asymmetry": 0.0}}}, "structure": {"cell": {"a": 4.095, "c": 7.885}, "sites": [["Sr", "1a", 0, 0, 0], ["Ca", "1b", 0.5, 0.5, 0.3656], ["Ir", "2c", 0.5, 0, 0.6637], ["Si", "1a", 0, 0, 0.5027], ["Si", "1b", 0.5, 0.5, 0.822]], "relaxed_in": "r²SCAN", "starting_structure": "a calculated one from the Open Quantum Materials Database"}, "ground_state": {"method": "r²SCAN", "program": "dft", "energy_above_hull_meV_per_atom": 29, "magnetic_order": "none"}, "notes_on_the_results": {"notes": ["By Löwdin's projections in the DFT code, Ir's d orbitals hold 8.11 electrons, and dxy + dx²−y² − (dxz + dyz)/2 − dz² is −0.19, with z along the axis of Vzz. These counts move charge from anions to cations, so they compare only between sites with like neighbours, and to about 0.03 electron. A positive imbalance makes Vzz more positive, but uneven p orbitals, which aren't counted, often outweigh it.", "The gradient at Ir is less sure than the known error says.", "At Sr, Ca, Si1 and Si2, a coarser mesh of k-points may change the gradient by up to a quarter, or by 0.04 × 10²¹ V/m² where it is small."]}, "run_times": {"this_property": ["r²SCAN single point with electric field gradients (6 atoms, 2,800 k-points): 40 s on 4 vCPUs (Intel Xeon).", "r²SCAN single point with electric field gradients on a coarser k-mesh as a check (6 atoms, 1,440 k-points): 33 s on 4 vCPUs (Intel Xeon).", "r²SCAN single point (6 atoms, 648 k-points): 16 s on 4 vCPUs (AMD EPYC).", "Together these used 5.9 vCPU-minutes."]}}